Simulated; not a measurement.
{"formula": "CaAg3F12", "space_group": "R-3c", "property": "magnetic ground state among collinear orders", "method": {"name": "r²SCAN", "program": "dft", "known_error": "On oxides and halides that come out as metals without a U in our tests, it told rightly whether a magnet has a net moment or is an antiferromagnet in 25 of 44, and gave moments to 32 of 38 that have no magnetic order. Its competing phases and elements may have used any of our builds. Put on one zero, their energies agreed within 0.13 meV per atom in nine of ten, but about one magnetic run in fifty ended in another state."}, "notes": ["The moments are spins alone, and a site's is that within a sphere whose radius is about 0.4 of its atom's shortest bond.", "A label such as F1 counts that element's sites, in the structure's order.", "Without a U, r²SCAN can turn an insulating oxide or halide with moments into a metal.", "r²SCAN can give a metal moments that are too large, or that the real one lacks, and can choose the wrong order."], "caution": "Some of these results are doubtful; see the notes after them.", "values": {"magnetic_order": "ferromagnetic", "kind_of_order_is_decided_in_this_method": false, "net_moment_μB_per_formula_unit": 1.0, "magnetisation_T": 0.044, "site_moments_μB": {"Ag": 0.06, "F1": 0.11}, "spin_polarisation_at_fermi_level_percent": -100, "whole_band_gap_of_the_insulating_spin_eV": 2.4, "list_of_orders": [{"order": "parallel spins", "energy_meV_per_magnetic_atom": 0}, {"order": "weak moments", "energy_meV_per_magnetic_atom": 4.1}, {"order": "no moments", "energy_meV_per_magnetic_atom": 26}]}, "structure": {"cell": {"a": 11.001, "c": 15.202}, "sites": [["Ag", "18e", 0.3463, 0, 0.25], ["Ca", "6b", 0, 0, 0], ["F", "36f", 0.0343, 0.5111, 0.9145], ["F", "36f", 0.0686, 0.1932, 0.5805]], "relaxed_in": "r²SCAN", "starting_structure": "a calculated one from the Alexandria database"}, "ground_state": {"method": "r²SCAN", "program": "dft", "energy_above_hull_meV_per_atom": 96}, "notes_on_the_results": {"notes": ["A rougher run with slight opposed spins ended close enough in energy to parallel spins that those may not be the lowest, so the kind of order isn't decided.", "By their coarse meshes of k-points, the list's energies can be several meV off.", "The polarisation is averaged over about 0.1 eV, and is negative since it favours the minority spin.", "This is the lowest state found from seven collinear starts. The list's distances and energies, per Ag, are from rougher runs with fewer k-points, on the structure relaxed from parallel spins. With the two compared states relaxed and with the full k-points, the best other state, which has no moments, lies 26 meV per Ag higher. One rougher run, whose opposed spins are slight within the atomic spheres, ended 7.4 meV per Ag above parallel spins, and isn't counted among the other states. So parallel spins may lead by less or not at all.", "The ground state's Fermi level lies less than 0.1 eV below a gap of about 2.1 eV, with 2 holes between them for every 32 atoms. It is a half-metal, with its gap in the majority spin."]}}